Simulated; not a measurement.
{"formula": "Bi2Ti2O7", "space_group": "C2/m", "property": "point defect", "of": {"defect": "Bi on Ti's site"}, "method": {"name": "r²SCAN supercell at one k-point, searched from several starting structures in PBEsol, relaxed in VASP, given its energies by single points in our DFT code, corrected for its size, and set against HSE06's band edges", "program": "VASP 6.6.1 for the supercells' structures, with our DFT code for their energies, our DFT code for the band edges and the permittivity, and pydefect 0.10.1 for the correction", "known_error": "This sort of defect wasn't checked systematically, but donors' levels deeper than 0.1 eV were 0.4 eV from measured ones on average, and anion vacancies' 0.6 eV; formation energies were 0.5 eV off for Schottky and Frenkel pairs, nearly all in halides, and a like calculation of neutral oxygen vacancies was 0.8 eV off. All those tests but the oxygen vacancies' had VASP's energies for the supercells, and not our DFT code's. The cells weren't relaxed again in our DFT code, which would usually change the energies only slightly."}, "notes": ["Charges from +1 to −1 were calculated, in a supercell of 66 atoms whose images lie 9.7 Å apart. There, at one mean-value k-point, away from Γ, VASP relaxed 13 defect structures with PBEsol, and then, with r²SCAN, the best at each charge that the defect held. A relaxation stops, often at its first step in the second functional, once it is predicted to gain under 4 meV more in the first or 8 meV in the second, and that gain is counted. One that runs out of steps may have up to 50 meV left. The size correction (after Kumagai and Oba) uses a static permittivity of 14 to 42 by axis.", "Only the nearest neighbours are listed, so longer bonds may be left out. In such a compound of Bi and Ti, HSE06's gap may be too wide as well as too narrow, and the levels' depths err with it. The edges' error also passes into the formation energies of charged states, and of those with a shallow or localised carrier.", "The remaining notes are on the crystal's structure and ground state.", "With spin–orbit coupling a gap in r²SCAN is usually too narrow, so it needn't be nearer the real one than the gap without."], "caution": "Some of these results are doubtful; see the notes after them.", "structure": {"cell": {"a": 7.598, "b": 8.203, "c": 5.18, "beta": 96.2}, "sites": [["Bi", "4g", 0, 0.2845, 0], ["Ti", "4i", 0.2391, 0, 0.4594], ["O", "2c", 0, 0, 0.5], ["O", "4i", 0.3922, 0, 0.7719], ["O", "8j", 0.2254, 0.3279, 0.7408]], "relaxed_in": "r²SCAN", "starting_structure": "a calculated one from the Alexandria database"}, "values": {"host_band_gap_eV": 3.86, "stable_charges": [1, -1], "further_charges_may_be_stable": true, "transition_levels": [{"charges": "+1/-1", "above_valence_band_eV": 1.06, "below_conduction_band_eV": 2.8}], "formation_energy_with_fermi_level_at_valence_band_top_eV": {"+1": 0.68, "-1": 2.79}, "formation_energy_with_fermi_level_in_mid_gap_eV": 0.86, "growth_for_these_energies": {"favours_the_defect": "most", "chemical_potentials_from_elements_at_0_K_eV": {"Bi": -1.72, "Ti": -7.81}, "in_equilibrium_with": ["the phases into which the crystal would decompose, in its place", "O₂ gas at 1000 K and 1 bar", "solid Bi₄Ti₃O₁₂ from the Materials Project", "solid Bi₂Ti₄O₁₁ from the Materials Project"]}, "opposite_growth": {"chemical_potentials_from_elements_at_0_K_eV": {"Bi": 0.0, "Ti": -5.52}, "in_equilibrium_with": ["the phases into which the crystal would decompose, in its place", "elemental Bi", "solid Bi₄Ti₃O₁₂ from the Materials Project", "solid Bi₂Ti₄O₁₁ from the Materials Project"], "adds_to_formation_energy_eV": 0.57}}, "ground_state": {"method": "r²SCAN", "program": "our DFT code", "energy_above_hull_meV_per_atom": 47, "magnetic_order": "none"}, "notes_on_the_results": {"notes": ["Aligned by the mean electrostatic potential, HSE06's valence-band top lies 0.40 eV below r²SCAN's, and its conduction-band bottom 0.36 eV above r²SCAN's, whose gap is 3.10 eV with the supercell's settings. These values leave out spin–orbit coupling, which narrows the ground state's gap by 0.32 eV. Unless it is said below, a deep level stays put while those edges move, so its depth changes by that edge's shift.", "The formation energies and levels are from single points in our DFT code with r²SCAN, at the same k-point, on the structures that VASP relaxed: the perfect cell's and the defect's at charges of +1, 0 and −1. The elements' energies are our DFT code's too, as the chemical potentials are. The structures, the spins, the orbitals that decide which states count and the trapped hole's binding are VASP's. So are r²SCAN's own gap and band edges above.", "The level (+1/−1) is where those two charges cross, but the charge 0 may be stable between them, since the search for a trapped hole found only one that has at most a quarter of its orbital on any one atom, and whose depth this method can't give. Such a carrier can still be a small polaron that one atom shares with its neighbours. By r²SCAN or r²SCAN+rVV10, with the self-interaction taken out, most that we examined had over two thirds of their orbital on seven atoms. The charge of +1 may not be stable at all, since the state at a charge of 0 may lie lower.", "At a charge of +1, it has 5 O at 2.02 to 2.32 Å, where Ti had 4 O at 1.79 to 1.89 Å, and lies 0.3 Å off the site. At a charge of −1, it has 4 O at 2.13 to 2.28 Å, where Ti had 4 O at 1.79 to 1.89 Å, and lies 0.4 Å off the site, and one O atom has moved 1.1 Å off its site.", "These energies put the crystal 47 meV per atom above its competing phases of other formulas, so it is taken as level with them, which narrows the chemical potentials' range or fixes them.", "These further numbers aren't settled. A state at a charge of 0 isn't counted, since a carrier might trap itself more deeply. If it is counted, then by r²SCAN's own states, at +1, 0 and −1, the metastable (0/−1) lies 0.90 eV above the valence-band top. At a charge of 0 the search for a trapped hole found one that is bound by 0.93 eV, but only 25% of it lies on its leading atom. The distortion that traps the hole costs 0.95 eV, so that its light would peak at 1.97 eV.", "O₂ is taken as no richer than at 1000 K and 1 bar, and all else is at 0 K. With the Fermi level less than 1.07 eV below the conduction-band bottom its energy is below zero, so it would form until it had pushed the Fermi level back. The supercell's shape and volume were held, and the strain around this Bi reaches its images, so the formation energies may be too high or too low.", "The remaining notes are on the crystal's structure and ground state.", "Another structure of this formula, one from the Materials Project in space group Pna2_1, lies 29 meV per atom below the crystal.", "Without spin–orbit coupling, a wide gap in r²SCAN of an oxide of Bi is typically within about 10% of the measured edge of absorption."]}, "run_times": {"this_property": ["Our DFT code, r²SCAN single point, 5 runs: from 7 s (11 atoms, 54 k-points) to 51 s (66 atoms, 1 k-point, spin-polarised) on 4 vCPUs, summing to 2.0 min.", "Our DFT code, HSE06 single point with band energies (11 atoms, 36 k-points, bands at 4 k-points): 45 s on 16 vCPUs (AMD EPYC).", "Our DFT code, r²SCAN single point with band energies (11 atoms, 128 k-points, bands at 4 k-points): 8 s on 4 vCPUs (AMD EPYC).", "Our DFT code, r²SCAN DFPT Γ-point phonons, permittivity and Born charges with their ground state (11 atoms, 54 k-points, further k-points of its own for the field's response): 20 s on 16 vCPUs (AMD EPYC).", "pydefect, finite-size charge corrections, 19 runs: 2 to 4 s each on 4 vCPUs (AMD EPYC), summing to 44 s.", "Its runs, timed or not, include those on the perfect crystal, and any on an element, but not those behind its hull of competing phases."]}}